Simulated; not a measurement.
{"formula": "RuP2", "space_group": "Pnnm", "property": "relaxed structure and ground state", "method": {"name": "r²SCAN+D4", "program": "dft", "in_general": "The crystal is relaxed with density functional theory in a plane-wave PAW code, using r²SCAN+D4, with spin. That is r²SCAN, a meta-GGA functional, with the D4 correction for dispersion forces. DFT starts from a learned potential's guess (PET-MAD or PET-OMat) where that lies near the starting structure, and from the starting structure too where the guess goes far. A few collinear magnetic orders are tried wherever a moment survives, and the relaxation keeps the starting symmetry unless such an order lowers it. All this is at 0 K, for perfectly ordered crystals, without zero-point energy, spin–orbit coupling or a Hubbard U. D4 adds an attraction between pairs of atoms, whose strength goes by their elements, their numbers of neighbours and their estimated charges, and a term for triples. For many elements the pairs' strength can change abruptly with the number of neighbours, which put steps of up to 40 meV per atom in the energies of their measured crystals as we scaled the cells. Such steps turned up with Be, Na, Mg, K, Ca, Cr, Mn, Fe, Co, Ni, Rb, Sr, Tc, Ru, Pd, In, Sn, Cs, Ba, Eu, Re, Os, Tl and Pb, though seldom with some of them. Smaller ones, of up to about 7 meV per atom, also turned up with some of the other elements, most often Mo and W."}, "notes": ["The dispersion term of r²SCAN+D4 can change abruptly with an atom's number of neighbours. As we scaled measured crystals' cells, this put steps of up to 19 meV per atom in the energies of some with Ru. We didn't check this crystal or its elements' references for such a step. One could make its cell and energy wrong."], "values": {"volume_Å3_per_atom": 14.45, "density_g_per_cm3": 6.24, "formation_energy_eV_per_atom": -0.721, "band_gap_eV": 0.62, "least_direct_gap_eV": 1.13, "magnetic_order": "none"}, "structure": {"cell": {"a": 5.104, "b": 5.888, "c": 2.885}, "sites": [["Ru", "2a", 0, 0, 0], ["P", "4g", 0.1625, 0.3735, 0]], "relaxed_in": "r²SCAN+D4", "starting_structure": "a measured one from the Crystallography Open Database", "before_relaxation": {"space_group": "Pnnm", "cell": {"a": 5.117, "b": 5.892, "c": 2.871}, "sites": [["Ru", "2a", 0, 0, 0], ["P", "4g", 0.1617, 0.3727, 0]]}}, "measured": ["Measured at an unlisted temperature: a = 5.117 Å, b = 5.892 Å and c = 2.871 Å (Acta Chemica Scandinavica A 31, 253, 1977; COD 9009913). The relaxed volume is 0.2% larger. In the measured cell, the relaxed fractional coordinates put every atom within 0.01 Å of its measured place."], "notes_on_the_results": {"notes": ["Relaxed RuP₂: space group Pnnm, 6 atoms in the primitive cell, 14.45 Å³ per atom, 6.24 g/cm³", "Neighbours: Ru has 6 P (2 at 2.35 and 4 at 2.37 Å) and 2 Ru at 2.89 Å [RuP₆ octahedron, angles 75 to 105°]. P has 1 P at 2.23 Å and 3 Ru (1 at 2.35 and 2 at 2.37 Å).", "Formation energy: −0.721 eV per atom, from hcp Ru (space group P6_3/mmc) and black P (space group Cmce; measured enthalpies start from red P or else from white P, which lies higher).", "Magnetism: no moments survive from a start with parallel spins.", "Band gap (r²SCAN+D4): 0.62 eV, indirect, from a point near k = (0.49, 0.5, 0.14) to a point near k = (0, 0, 0.22). The least direct gap is 1.13 eV, at a point near k = (0, 0.26, 0.24). Here k is in the reciprocal axes of the conventional cell."]}, "run_times": {"this_calculation": ["r²SCAN+D4 single point, 3 runs (6 atoms): from 7 s (108 k-points, spin-polarised) to 8 s (450 k-points) on 4 vCPUs (Intel Xeon), summing to 23 s.", "r²SCAN+D4 relaxation (6 atoms, 216 k-points, 6 steps): 11 s on 4 vCPUs (Intel Xeon).", "r²SCAN+D4 single point with band energies, 3 runs (6 atoms, 270 k-points): from 7 s (bands at 10 k-points) to 9 s (bands at 258 k-points) on 4 vCPUs (Intel Xeon), summing to 24 s.", "Together these used 3.9 vCPU-minutes."]}}